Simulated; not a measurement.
{"formula": "NbCo3B2", "space_group": "P6/mmm", "property": "relaxed structure and formation energy", "method": {"name": "r²SCAN", "program": "dft", "known_error": "On alloys and other crystals with few anions or none in our tests, it missed measured formation enthalpies by 0.05 eV per atom and volumes by 1.5% on average. Its competing phases and elements may have used any of our builds. Put on one zero, their energies agreed within 0.13 meV per atom in nine of ten, but about one magnetic run in fifty ended in another state."}, "notes": ["A learned potential took the relaxation's first steps, and DFT finished it. No distortion of lower symmetry was looked for, except any that an order of spins or orbitals brings, so the crystal may be unstable against one.", "The hull is built from a list of measured and predicted phases of these elements, in the same method. Most of those were relaxed by a learned potential and then loosely by DFT, which in a few left the potential's cell as it was.", "In our tests the cohesive energies of 22 transition metals missed by 0.4 eV per atom on average, and a compound carries its elements' errors in proportion.", "The states at the Fermi level are averaged over about 0.1 eV.", "The formation energy is relative to bcc Nb, ferromagnetic fcc Co (lower in r²SCAN than its usual form) and α-rhombohedral B.", "Our list of phases has no other structure of this formula, so none was compared.", "r²SCAN puts the magnetic metals Cr, Fe and Co too low in energy beside many of their compounds, so one that has been made can seem unstable, most of all where that element is among its competing phases. In our tests, the formation energies of CoSb, Co₂P, Zr₂Co, HfCo₂, FeGe, FeSi and Cr₃Si lay about 0.1 to 0.2 eV per atom above measured ones, but those of Pt's alloys with Cr or Fe (CrPt₃, FePt, FePt₃ and Fe₃Pt) lay about as far below."], "structure": {"cell": {"a": 4.797, "c": 2.924}, "sites": [["Nb", "1a", 0, 0, 0], ["Co", "3g", 0.5, 0, 0.5], ["B", "2c", "1/3", "2/3", 0]], "relaxed_in": "r²SCAN", "before_relaxation": {"source": "a calculated one from the Alexandria database", "space_group": "P6/mmm", "cell": {"a": 4.846, "c": 2.936}, "sites": [["Nb", "1a", 0, 0, 0], ["Co", "3g", 0.5, 0, 0.5], ["B", "2c", "1/3", "2/3", 0]]}}, "values": {"formation_energy_eV_per_atom": -0.317, "energy_above_hull_meV_per_atom": 98, "cohesive_energy_eV_per_atom": 5.82, "band_gap_eV": 0.0, "states_at_fermi_level_per_eV_per_atom": 0.44, "unenhanced_sommerfeld_coefficient_mJ_per_K2_per_mol_of_atoms": 1.03, "density_g_per_cm3": 8.3, "volume_Å3_per_atom": 9.71, "magnetic_order": "none", "dimensions_of_bonding": 3, "is_polar": false, "nearest_neighbours_Å": {"Co–B": 2.01, "Nb–B": 2.77}, "neighbours": {"Nb": "6 B at 2.77 Å, 12 Co at 2.81 Å and 2 Nb at 2.92 Å", "Co": "4 B at 2.01 Å, 4 Co at 2.40 Å and 4 Nb at 2.81 Å", "B": "6 Co at 2.01 Å and 3 Nb at 2.77 Å"}, "lowest_mixture_of_other_formulas": [{"formula": "NbCoB2", "space_group": "Pnma", "share_of_atoms": 0.667, "formation_energy_eV_per_atom": -0.622, "structure_is_from": "our own calculations"}, {"formula": "Co", "share_of_atoms": 0.333}], "energy_above_that_mixture_meV_per_atom": 98}, "notes_on_the_results": {"notes": ["The relaxed crystal is itself among the listed phases, one from Alexandria.", "No lower state came from starting with parallel or opposed spins."]}, "run_times": {"relaxation_and_ground_state": ["The learned potential PET-OMat, first guess at the structure, which DFT may not use (6 atoms): 13 s on 4 vCPUs (AMD EPYC).", "r²SCAN single point, 8 runs: from 9 s (6 atoms, 200 k-points, spin-polarised) to 33 s (12 atoms, 384 k-points, spin-polarised, light settings) on 4 vCPUs, summing to 2.4 min.", "r²SCAN single point, 3 runs (12 atoms, 384 k-points, spin-polarised, light settings): 9 to 13 s each on 16 vCPUs (AMD EPYC), summing to 33 s.", "r²SCAN relaxation (6 atoms, 832 k-points, 5 steps): 24 s on 4 vCPUs (Intel Xeon).", "r²SCAN single point with band energies (6 atoms, 832 k-points, bands at 296 k-points): 12 s on 4 vCPUs (Intel Xeon).", "Together these used 22 vCPU-minutes."]}}